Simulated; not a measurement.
{"formula": "CaV2O6", "space_group": "C2/m", "property": "effective masses", "method": {"name": "r²SCAN without spin–orbit coupling or phonons, as the bare bands' conductivity masses, averaged over each edge's carriers at 300 K", "program": "The DFT code and BoltzTraP2 26.3.1", "known_error": "We have no test on bands as narrow as its holes', whose masses depend strongly on the functional, and whose real carriers often hop as small polarons, while in our tests the electrons' masses of 12 semiconductors were 8% off HSE06's."}, "notes": ["A carrier's mass is the harmonic mean over directions.", "The distance to the next band is the least at one k-point, among the states within 0.1 eV of the edge.", "Coordinates of k are in the reciprocal axes of the conventional cell.", "The remaining notes are on the crystal's structure and ground state.", "A crystal with this formula and space group has been made, but this one began from another, predicted structure, and needn't have the same arrangement of atoms.", "In our tests on thirteen oxides of pentavalent V, the gap in r²SCAN was from 13% narrower than the measured one to 30% wider, and more often wider."], "values": {"electron_mass_mₑ": 3.0, "electron_masses_by_direction_mₑ": {"along b": 1.4, "at 16° from the normal to the bc plane": 3.6, "at 16° from c": 27}, "electron_density_of_states_mass_mₑ": 5.8, "effective_density_of_conduction_states_at_300_K_per_cm3": 3.5e+20, "conduction_bottom_at": "zone-boundary point k = (1, 0, 0)", "distance_to_the_next_conduction_band_eV": 0.1, "hole_mass_mₑ": 3.0, "hole_masses_by_direction_mₑ": {"along a": 1.3, "along b": 6.4, "normal to the ab plane": 11}, "hole_density_of_states_mass_mₑ": 9.3, "effective_density_of_valence_states_at_300_K_per_cm3": 7.1e+20, "valence_top_at": "zone-boundary point k = (0.5, 0.5, 0)", "distance_to_the_next_valence_band_eV": 0.13}, "structure": {"cell": {"a": 9.358, "b": 3.579, "c": 7.126, "beta": 111.8}, "sites": [["Ca", "2a", 0, 0, 0], ["V", "4i", 0.1883, 0, 0.6384], ["O", "4i", 0.0308, 0, 0.6928], ["O", "4i", 0.3026, 0, 0.4349], ["O", "4i", 0.3318, 0, 0.8645]], "relaxed_in": "r²SCAN", "starting_structure": "a calculated one from the Alexandria database"}, "ground_state": {"method": "r²SCAN", "program": "dft", "energy_above_hull_meV_per_atom": 7, "magnetic_order": "none"}, "notes_on_the_results": {"notes": ["The remaining notes are on the crystal's structure and ground state.", "The crystal lies 7 meV per atom above another structure of this formula, one from the Materials Project in space group C2/m too but 14% larger in volume."]}, "run_times": {"this_property": ["r²SCAN single point with band energies, 2 runs (9 atoms, 100 k-points): 7 s (bands at 1 k-point) and 14 s (bands at 134 k-points) on 4 vCPUs (AMD EPYC).", "r²SCAN single point with band energies, 4 runs (9 atoms, 100 k-points): from 7 s (bands at 265 k-points) to 14 s (bands at 320 k-points) on 16 vCPUs (AMD EPYC), summing to 37 s.", "BoltzTraP2, band interpolation and Boltzmann transport (9 atoms, 6 bands, 663 irreducible k-points): 12 s on 4 vCPUs (AMD EPYC).", "Together these used 12 vCPU-minutes."]}}